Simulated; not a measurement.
{"formula": "BaYBS4", "space_group": "P2_1/m", "property": "orbital make-up of the electronic states", "method": {"name": "r²SCAN, with Löwdin's projections of the states", "program": "our DFT code", "known_error": "In our tests on 61 crystals, our DFT code and VASP agreed within 0.05 eV on a centre and 1 point on a share nine times in ten, but another choice of orbitals often changes a share by 10 to 60% of itself, and typically moves a centre by 0.1 eV, or by 0.3 for an early metal's d and 0.7 for a metal's p."}, "notes": ["Our DFT code projects the states on free atoms' orbitals, made orthogonal by Löwdin's method, and our own script averages over energy, so counts and shares are approximate.", "A shell's centre is the mean energy of the middle 80% of its filled states, over all its element's atoms, and its marks are the means around their 10% and 90% points. Its count includes its share of the bonds, so a formally empty shell has one too.", "Energies are from the valence-band top, and states are counted down to −17 eV. A shell may have gaps between its marks, so its centre is a mean and needn't be a level. Weight in a distant band can pull a mark far out, and the centre too.", "The shares of the highest filled and the lowest empty state are means over any states that are degenerate with them. Those within 0.3 eV can differ, since a flatter band nearby can outweigh that state.", "The rest of the states lies in shells that aren't named, such as most elements' outer s, or in no orbital, as between the atoms. Most metals' empty p shells aren't projected on, so their neighbours' counts and shares take in part of that weight.", "The empty d shell of Ba is projected on for the shares, and not for the counts.", "The d shells of Ba and Y are wide enough to take in part of the neighbours' states, so their weight in the filled states can be too high.", "These states are calculated without spin–orbit coupling, which would split Ba 5p.", "The remaining notes are on the crystal's structure and ground state.", "The gap in r²SCAN is typically 20 to 30% too narrow, by our tests."], "values": {"filled_shells": {"Ba 5p": {"electrons_per_atom": 6.0, "centre_eV": -12.59, "lower_mark_eV": -13.2, "upper_mark_eV": -11.7}, "Y 4d": {"electrons_per_atom": 1.7, "centre_eV": null, "lower_mark_eV": null, "upper_mark_eV": -1.1}, "B 2p": {"electrons_per_atom": 2.3, "centre_eV": null, "lower_mark_eV": null, "upper_mark_eV": -3.0}, "S 3p": {"electrons_per_atom": 4.8, "centre_eV": -2.43, "lower_mark_eV": -5.1, "upper_mark_eV": -0.9}}, "shares_within_0.3_eV_of_the_valence_band_top_percent": {"S 3p": 95, "Ba 5d": 1, "Y 4d": 1, "B 2p": 1, "the rest": 2}, "shares_within_0.3_eV_of_the_conduction_band_bottom_percent": {"Y 4d": 54, "Ba 5d": 25, "S 3p": 8, "B 2p": 1, "the rest": 11}, "shares_of_the_highest_filled_state_percent": {"S 3p": 97, "B 2p": 1, "the rest": 1}, "shares_of_the_lowest_empty_state_percent": {"Y 4d": 54, "Ba 5d": 27, "S 3p": 7, "the rest": 11}}, "structure": {"cell": {"a": 6.126, "b": 6.415, "c": 8.344, "beta": 108.53}, "sites": [["Ba", "2e", 0.2181, 0.25, 0.4262], ["Y", "2e", 0.2715, 0.25, 0.9491], ["B", "2e", 0.7096, 0.25, 0.8168], ["S", "2e", 0.8937, 0.25, 0.0534], ["S", "2e", 0.8946, 0.25, 0.6628], ["S", "4f", 0.4916, 0.5098, 0.2249]], "relaxed_in": "r²SCAN", "starting_structure": "a calculated one from the Alexandria database"}, "ground_state": {"method": "r²SCAN", "program": "our DFT code", "energy_above_hull_meV_per_atom": 35, "magnetic_order": "none"}, "notes_on_the_results": {"notes": ["Part of Y 4d lies far down, among the s bands, which pull its lower mark down to −12.4 eV, and can pull its centre too, which comes out at −3.61 eV, so neither is given as a value.", "Part of B 2p lies far down, among the s bands, which pull its lower mark down to −12.7 eV, and can pull its centre too, which comes out at −6.94 eV, so neither is given as a value.", "The highest energy at which Ba 5p holds most of the states is −12.46 eV, with no empty range between that and the next filled states."]}, "run_times": {"this_property": ["Our DFT code, r²SCAN single point with density of states, 2 runs (14 atoms, 80 k-points, 630-point k-mesh for the density of states): 38 to 44 s each on 16 vCPUs (AMD EPYC).", "Of these, the runs added for the analysis of the shells (methods run: r²SCAN) used 10 vCPU-minutes.", "Of these, the runs added for the analysis of the band edges (methods run: r²SCAN) used 12 vCPU-minutes.", "A calculation may also rest on runs that weren't added for it."]}}